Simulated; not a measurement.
{"conductor": "Ru (hcp)", "boundary": "(10-11)[1-210] symmetric tilt boundary", "disorientation_deg": 58, "guest": "Sn", "series": ["The resistance that guests add to the (10-11)[1-210] symmetric tilt boundary of Ru (hcp)", "The resistance that Sn adds to conductors' grain boundaries"], "method": "Landauer transmission at zero bias between two semi-infinite perfect crystals, from plane-wave PAW DFT in our DFT code, in r²SCAN, PBEsol and LAK (the meta-GGA of Lebeda, Aschebrock and Kümmel), all on one structure. The junction's potential comes from a slab of 46 atoms, with about 15 Å or more of each crystal, k-points that span 38 Å or more, a Gaussian smearing of 0.1 eV and no search for lower electronic states. Each crystal's potential comes from a bulk run of its own. The plane waves fade out smoothly around 450 eV in r²SCAN, 360 eV in PBEsol and 570 eV in LAK. The conductance per area, G, is averaged over the electrons' energies at 300 K, with the atoms at rest, and is summed over 1,422 inequivalent k-points in r²SCAN, which the program refined. With G₁ and G₂ the perfect crystals' ballistic conductances, the specific resistance is 1/G − (1/G₁ + 1/G₂)/2, a formula that takes the arriving electrons' directions to be randomised. 1 fΩ m² is 10⁻¹⁵ Ω m². Those sizes and methods are of the cell with 7.6 guests per nm². The clean boundary has the same cutoffs, in its own repeat.", "structure_found_by": "The clean boundary is flat, ordered and at 0 K. 1,969 trials on interatomic potentials, ranked by the learned potential PET-MAD, proposed its forms. r²SCAN relaxed the best in a periodic bicrystal, whose boundaries are about 14 Å apart, and this is the lowest that ended soundly, or the simplest that ties with it. It was then set between two perfect crystals at r²SCAN's lattice, which were held at the offset of that bicrystal's grains, and r²SCAN relaxed the 19 Å between them again, in a slab with about 7 Å or more of each. At 1.52 guests per nm², a learned potential proposed the guest's sites, r²SCAN relaxed 4 of them, and the lowest sound one was taken. Each denser cell starts from that site in a smaller repeat, with no new search, so it needn't be the lowest form at its coverage, and whether it would form wasn't calculated. Every cell was relaxed as a bicrystal with guests at one of its two boundaries, whose grains could part and slide, and then between perfect crystals as the clean one was. The guests are an ordered array, and not a random one. The dilute guest had no moment over 0.1 μB, so no cell has spin.", "tests": "On 15 ordered grain boundaries in 11 conductors, 25 Å of each crystal in the slab changed the resistance by at most 0.5%. Relaxing a region about 10 Å thicker around each of those boundaries changed its resistance by at most 2%. As a second code, SIESTA with TBtrans repeated 200 of our smaller ordered boundaries in PBEsol, on the same structures and by the same formula. Of those, 95 had a guest, and 183 were drawn at random. It gave no result on 2 more. Our DFT code's whole resistance differed from SIESTA's by a median 1.3%, and by at most 20%. In seven null tests, in which the guest was the host's own atom in a shaken supercell, the resistance came within 1.5% of the clean boundary's, and our margin for a real change is twice that. Without the refined run, what the guests add in the main method moved by a median 0.2% of the clean boundary's resistance, and by at most 3%, in 51 cells of 19 cases. A null test at copper's coherent twin was then 3.6% off, so without that run the margin is 7% at a boundary that reflects under a tenth.", "lab_check": "We found no usable measurement of what a known amount of an impurity adds to a boundary's resistance. On elemental metals' clean boundaries this method missed its lab check, as in earlier studies, since real polycrystals resisted up to several times as much.", "the_dilute_site": {"about": "In r²SCAN, PBEsol and RPBE, on r²SCAN's structures, scaled to each method's lattice, at a fixed length and at 0 K. A negative energy favours the boundary over the guest's lowest site in the bulk. In 20 tests, twice the area moved such an energy by about 0.04 eV on average (3 to 6% of the mean size), and by 0.2 eV at most. The lab check above isn't of these energies.", "sort": "in place of Ru", "distance_from_the_boundary's_plane_A": 0.0, "segregation_energy_eV": {"r²SCAN": -0.23, "PBEsol": -0.25, "RPBE": -0.23}}, "by_coverage": [{"guests_per_nm2": 1.52, "guests'_spacing_along_their_rows_and_between_those_A": [8.3, 7.9], "doubts": ["Some of these results are doubtful; see the notes after them."], "results": {"r²SCAN": {"specific_resistance_fOhm_m2": 0.501, "conductance_per_fOhm_m2": 0.8957, "perfect_crystal's_ballistic_conductance_per_fOhm_m2": 1.62, "percent_of_channels_reflected": 44.9, "program's_estimate_of_the_k_sum's_error_in_the_conductance_percent": 0.8}, "PBEsol": {"specific_resistance_fOhm_m2": 0.503, "conductance_per_fOhm_m2": 0.892, "perfect_crystal's_ballistic_conductance_per_fOhm_m2": 1.62, "percent_of_channels_reflected": 44.8, "program's_estimate_of_the_k_sum's_error_in_the_conductance_percent": 0.9}, "LAK": {"specific_resistance_fOhm_m2": 0.505, "conductance_per_fOhm_m2": 0.8941, "perfect_crystal's_ballistic_conductance_per_fOhm_m2": 1.63, "percent_of_channels_reflected": 45.1, "program's_estimate_of_the_k_sum's_error_in_the_conductance_percent": 0.9}}, "clean_boundary's_specific_resistance_fOhm_m2": {"r²SCAN": 0.284, "PBEsol": 0.284, "LAK": 0.288}, "added_resistance_fOhm_m2": {"r²SCAN": 0.216, "PBEsol": 0.219, "LAK": 0.217}, "added_as_percent_of_the_clean": {"r²SCAN": 76, "PBEsol": 77, "LAK": 75}, "agreement": "All 3 methods with a value have it raise the resistance, by 75% to 77%.", "in_r²SCAN": {"guest's_neighbours_within_1.25_times_its_shortest_bonds_A": {"Ru": [2.67, 2.67, 2.68, 2.77, 2.77, 2.81, 2.81, 2.81, 2.81, 2.95, 2.95, 2.95, 2.95]}, "widening_over_the_clean_boundary_A": 0.06, "grains'_slide_from_the_start_A": 0.0, "largest_change_in_a_distance_under_3.5_A_from_the_start_A": 0.01, "guest's_Bader_charge_e": 0.63}, "notes_on_the_results": {"doubts": ["In r²SCAN and PBEsol and LAK this cell or the clean one lacks the second, refined self-consistent run, so their difference is less sure."]}}, {"guests_per_nm2": 2.53, "guests'_spacing_along_their_rows_and_between_those_A": [6.3, 6.2], "doubts": ["Some of these results are doubtful; see the notes after them."], "results": {"r²SCAN": {"specific_resistance_fOhm_m2": 0.604, "conductance_per_fOhm_m2": 0.8199, "perfect_crystal's_ballistic_conductance_per_fOhm_m2": 1.62, "percent_of_channels_reflected": 49.5, "program's_estimate_of_the_k_sum's_error_in_the_conductance_percent": 0.7}, "PBEsol": {"specific_resistance_fOhm_m2": 0.608, "conductance_per_fOhm_m2": 0.8148, "perfect_crystal's_ballistic_conductance_per_fOhm_m2": 1.61, "percent_of_channels_reflected": 49.5, "program's_estimate_of_the_k_sum's_error_in_the_conductance_percent": 0.7}, "LAK": {"specific_resistance_fOhm_m2": 0.608, "conductance_per_fOhm_m2": 0.8182, "perfect_crystal's_ballistic_conductance_per_fOhm_m2": 1.63, "percent_of_channels_reflected": 49.8, "program's_estimate_of_the_k_sum's_error_in_the_conductance_percent": 0.7}}, "clean_boundary's_specific_resistance_fOhm_m2": {"r²SCAN": 0.284, "PBEsol": 0.284, "LAK": 0.288}, "added_resistance_fOhm_m2": {"r²SCAN": 0.32, "PBEsol": 0.324, "LAK": 0.32}, "added_as_percent_of_the_clean": {"r²SCAN": 112, "PBEsol": 114, "LAK": 111}, "agreement": "All 3 methods with a value have it raise the resistance, by 111% to 114%.", "in_r²SCAN": {"guest's_neighbours_within_1.25_times_its_shortest_bonds_A": {"Ru": [2.65, 2.65, 2.66, 2.76, 2.76, 2.82, 2.82, 2.82, 2.82, 2.94, 2.94, 2.94, 2.94]}, "widening_over_the_clean_boundary_A": 0.1, "grains'_slide_from_the_start_A": 0.0, "largest_change_in_a_distance_under_3.5_A_from_the_start_A": 0.16, "guest's_Bader_charge_e": 0.64}, "notes_on_the_results": {"doubts": ["In r²SCAN and PBEsol and LAK this cell or the clean one lacks the second, refined self-consistent run, so their difference is less sure."]}}, {"guests_per_nm2": 7.6, "guests'_spacing_along_their_rows_and_between_those_A": [2.7, 4.9], "doubts": ["Some of these results are doubtful; see the notes after them."], "results": {"r²SCAN": {"specific_resistance_fOhm_m2": 1.27, "conductance_per_fOhm_m2": 0.531, "perfect_crystal's_ballistic_conductance_per_fOhm_m2": 1.62, "percent_of_channels_reflected": 67.3, "program's_estimate_of_the_k_sum's_error_in_the_conductance_percent": 0.7}, "PBEsol": {"specific_resistance_fOhm_m2": 1.26, "conductance_per_fOhm_m2": 0.5328, "perfect_crystal's_ballistic_conductance_per_fOhm_m2": 1.62, "percent_of_channels_reflected": 67.1, "program's_estimate_of_the_k_sum's_error_in_the_conductance_percent": 0.7}, "LAK": {"specific_resistance_fOhm_m2": 1.28, "conductance_per_fOhm_m2": 0.5273, "perfect_crystal's_ballistic_conductance_per_fOhm_m2": 1.63, "percent_of_channels_reflected": 67.6, "program's_estimate_of_the_k_sum's_error_in_the_conductance_percent": 0.8}}, "clean_boundary's_specific_resistance_fOhm_m2": {"r²SCAN": 0.284, "PBEsol": 0.284, "LAK": 0.288}, "added_resistance_fOhm_m2": {"r²SCAN": 0.983, "PBEsol": 0.975, "LAK": 0.994}, "added_as_percent_of_the_clean": {"r²SCAN": 346, "PBEsol": 344, "LAK": 345}, "agreement": "All 3 methods with a value have it raise the resistance, by 344% to 346%.", "in_r²SCAN": {"guest's_neighbours_within_1.25_times_its_shortest_bonds_A": {"Ru": [2.58, 2.65, 2.65, 2.93, 2.93, 2.93, 2.93, 3.01, 3.01, 3.01, 3.01], "Sn": [2.7, 2.7]}, "widening_over_the_clean_boundary_A": 0.29, "grains'_slide_from_the_start_A": 0.01, "largest_change_in_a_distance_under_3.5_A_from_the_start_A": 0.15, "guest's_Bader_charge_e": 0.55}, "notes_on_the_results": {"doubts": ["In r²SCAN and PBEsol and LAK this cell or the clean one lacks the second, refined self-consistent run, so their difference is less sure."]}}], "the_boundary": {"about": "In r²SCAN, for the clean boundary in the periodic bicrystal. A bond joins atoms within 3.24 Å. An atom is disturbed if its neighbours lie, as a root mean square, over a tenth of the shortest bond from their places in either grain.", "lattice_constants_A": [2.704, 2.704, 4.262], "energy_J_m2": 0.591, "excess_volume_A3_per_A2": 0.06, "repeat's_area_A2": 13.2, "the_boundary's_plane_is": "a mirror", "disturbed_atoms_per_nm2": 15.2, "net_bonds_missing_per_nm2": 0.0, "shortest_distances_A": {"bicrystal": {"Ru–Ru": 2.53}, "bulk": {"Ru–Ru": 2.64}}}, "structure_at_7.6_guests_per_nm2": {"guest's_place_among_the_atoms_between_counted_from_0": 9, "repeat_in_the_plane_A": [[2.7041, 0.0, 0.0], [-1.352, 4.8633, 0.0]], "lower_crystal": {"fills_the_heights_below_A": 5.163, "vectors_A": [[-2.7041, 0.0, 0.0], [-1.3521, -4.8633, 0.0], [1.352, 1.1277, 2.0524]], "atoms_A": [["Ru", -2.031, 5.626, 6.361], ["Ru", -0.679, 4.134, 8.071]]}, "atoms_between_A": [["Ru", 0.673, 3.009, 6.016], ["Ru", 2.025, 0.766, 6.362], ["Ru", -0.679, 4.146, 8.072], ["Ru", 0.673, 1.898, 8.408], ["Ru", 2.025, 0.412, 10.146], ["Ru", -0.679, 3.01, 10.445], ["Ru", 0.673, 1.51, 12.162], ["Ru", 0.673, 4.168, 12.485], ["Ru", 0.673, 0.196, 14.576], ["Sn", -0.679, 2.476, 14.576], ["Ru", 0.673, 4.168, 16.667], ["Ru", 0.673, 1.51, 16.99], ["Ru", -0.679, 3.011, 18.707], ["Ru", 2.025, 0.412, 19.006], ["Ru", 0.673, 1.899, 20.744], ["Ru", -0.679, 4.147, 21.08], ["Ru", 2.025, 0.766, 22.79], ["Ru", 0.673, 3.01, 23.136]], "upper_crystal": {"fills_the_heights_above_A": 23.989, "vectors_A": [[2.7041, 0.0, 0.0], [1.3521, 4.8633, 0.0], [-1.352, -1.1277, 2.0524]], "atoms_A": [["Ru", -0.679, 4.135, 21.081], ["Ru", -2.031, 5.627, 22.791]]}}, "run_times": ["r²SCAN relaxation between two leads, in our DFT code, 2 runs (30 atoms): 27 to 133 s each on 16 vCPUs (AMD EPYC, Intel Xeon Platinum 8488C).", "r²SCAN relaxation of a bicrystal and its third vector, in our DFT code, 2 runs (84 to 140 atoms): 78 to 244 s each on 32 vCPUs (AMD EPYC, Intel Xeon).", "r²SCAN relaxation of a bicrystal and its third vector, in our DFT code, 2 runs (84 to 140 atoms): 11 to 19 s each on one H200.", "r²SCAN relaxation between two leads, in our DFT code, 2 runs (90 to 150 atoms): 107 to 247 s each on 32 vCPUs (AMD EPYC, Intel Xeon).", "r²SCAN transmission in our DFT code, 2 runs (138 to 230 atoms): 114 to 234 s each on one H100.", "PBEsol transmission in our DFT code, 2 runs (138 to 230 atoms): 108 to 187 s each on one H100.", "LAK transmission in our DFT code, 2 runs (138 to 230 atoms): 145 to 299 s each on one H100.", "r²SCAN transmission in our DFT code, 2 runs (46 atoms): 617 to 1,425 s each on 16 vCPUs (AMD EPYC 9755, Intel Xeon).", "PBEsol transmission in our DFT code, 2 runs (46 atoms): 504 to 540 s each on 16 vCPUs (AMD EPYC).", "LAK transmission in our DFT code, 2 runs (46 atoms): 488 to 641 s each on 16 vCPUs (AMD EPYC 9R45, Intel Xeon).", "r²SCAN relaxation of a bicrystal and its third vector, in our DFT code, 2 runs (28 atoms): 25 to 50 s each on 16 vCPUs (AMD EPYC)."]}